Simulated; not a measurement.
{"step": "AlH(EtCp)* → AlH* + (EtCp)*", "abbreviations": {"EtCp": "ethylcyclopentadienyl, C7H9"}, "face": "NiAl(110)", "about": "Part of a network of reactions for the thermal atomic layer deposition of NiAl on itself. The slab was cut from the crystal at rev-vdW-DF2's lattice (a = 2.881 Å), and is 6.2 Å thick, with its lowest 50% of atoms held and Al and Ni outermost. In rev-vdW-DF2 it had the lowest surface energy of 8 endings of 5 low-index faces that aren't polar, each in its smallest cell, at chemical potentials midway between those of the film's equilibria with its two neighbouring solids. In rev-vdW-DF2's tests of this slab with Cl, CO and an adatom, a finer k-mesh than the energies' moved an energy of adsorption by up to 0.02 eV (1.2%), a wider cell (where the site was the same) by 0.01 eV (1.1%), and more held layers by 0.04 eV (2.9%), where the percentages are of those energies' mean size.", "method": "Plane-wave PAW DFT in our DFT code. rev-vdW-DF2 made the structures and vibrations, from starts that learned potentials proposed, and r²SCAN+rVV10, optB88-vdW and RPBE are single points on those structures. optB88-vdW is close kin to rev-vdW-DF2, so their agreement shows little, and RPBE has no dispersion, so it binds large fragments too weakly. A star marks what is adsorbed. Each fragment is alone in its cell on a clean face, where a film that grows is crowded and rough. Energies are electronic, with no zero-point energy unless they say so. The slab is Al32Ni32, with its lowest 32 atoms held, in a cell of 0.94 nm² by 25 Å, with a dipole correction. Its k-mesh is 2×2 shifted for structures and 3×3 for energies, which are extrapolated from a Gaussian smearing of 0.2 eV. Each energy had a search for lower electronic states. rev-vdW-DF2's also tested for a magnet, and the other methods have spin only where it found one. Wavenumbers are with the slab held still, so by the reduced mass the stretch of a bond to one of its atoms is too low, by up to about half where that atom is much the lighter. Reactants and products are each at their lowest found, and apart, from runs that aren't among those timed here. Atoms count as bonded within 1.22 times the sum of their covalent radii plus 0.1 Å, and hollows of different stacking aren't told apart.", "search": "The learned potential PET-MAD began 32 scans, and refined the lowest. Another learned potential climbed from 32 copies of the lowest tops. DFT tried 2 of the lowest paths, and a lower one may exist. Moves between sites and conformers are taken to be faster than the step. One calculator jumped between all these structures, which is the likely cause of any warning on its trajectory's energy.", "known_errors": ["Against 15 barriers of small molecules on Ru, Rh, Ir and NiAl, derived from measurements (three are those of functionals that match molecular beams, one of them RPBE), the mean absolute error was 0.41 eV (46% of the mean size) in rev-vdW-DF2, 0.50 (55%) in r²SCAN+rVV10, 0.35 (39%) in optB88-vdW and 0.16 (18%) in RPBE. On average rev-vdW-DF2 put the 7 from the gas 0.56 eV (77%) too low, the 5 splittings on the surface 0.29 eV (31%) too low and the 3 recombinations 0.28 eV (22%) too high. In rev-vdW-DF2, 29 differences between them of over 0.2 eV (0.87 on average) were 58% off, and 86% had the right sign. So rev-vdW-DF2 missed our pass mark (0.2 eV and 25%, with differences under 50% off and 85% right in sign). RPBE met it. Trends between faces are barely tested. No measured case had a halogen, a precursor or a large ligand, or was on Mo or a silicide.", "In all 26 whole reactions that were checked against tabulated enthalpies (of metal halides, carbonyls and RuO₄), all four methods put the way from the gaseous precursor to the film too far uphill, by a mean 1.6 to 1.9 eV a molecule (47% to 57% of the mean size). Their spread doesn't show this error, and how it's shared among the steps is unknown.", "A random 162 steps were searched again on PET-MAD alone, about three times as hard and from another seed. In rev-vdW-DF2 its top was over 0.1 eV lower (about 14% of a typical barrier) in 24, and that much higher in 11. Only 10 of the lower ones were converged saddles that lead to the products, and those were at most 0.5 eV lower.", "As a test of the program alone, VASP made r²SCAN+rVV10 single points on the same structures for 1099 steps of smaller fragments without spin. Its barriers differed from our DFT code's by a mean 0.004 eV (0.6% of their mean size), and by at most 0.03."], "outcome": "The top is a saddle that was converged on DFT's forces, with a negative curvature along its mode. DFT relaxations from its two sides gave the structures before and after it. Those could stop at 0.05 eV/Å, so either may be a shelf and no true minimum.", "top_above_the_reactants_eV": {"r²SCAN+rVV10": 1.77, "optB88-vdW": 1.51, "RPBE": 1.47}, "reaction_energy_eV": {"rev-vdW-DF2": 0.37, "r²SCAN+rVV10": 0.3, "optB88-vdW": 0.52, "RPBE": 0.87, "range": "0.57 eV, 111% of their mean size (0.22 eV without RPBE)", "signs": "agree"}, "rates": {"about": "By transition-state theory, at kT/h over the highest in free energy of the top and the two sides, with no tunnelling, diffusion or count of equivalent paths. Where two fragments meet, a constant is per site, and is to be multiplied by both coverages. The adsorbate's atoms vibrate harmonically on a rigid slab, with imaginary modes and those under 50 cm⁻¹ raised to that, which understates the entropy of what is loosely bound.", "°C": [200, 300, 400], "forward": {"rev-vdW-DF2_zero_point_change_to_the_top_eV": -0.09, "rev-vdW-DF2_prefactor_over_the_top_at_300_°C_per_s": "8.3e+12", "log10_rate_constant_per_s": {"rev-vdW-DF2": [-2.7, 0.1, 2.0], "r²SCAN+rVV10": [-5.1, -1.8, 0.4], "optB88-vdW": [-2.3, 0.4, 2.3], "RPBE": [-1.9, 0.7, 2.6], "range": [3.2, 2.5, 2.2], "range_without_RPBE": [2.8, 2.2, 1.9]}}, "backward": {"rev-vdW-DF2_zero_point_change_to_the_top_eV": -0.01, "rev-vdW-DF2_prefactor_over_the_top_at_300_°C_per_s": "2.6e+13", "log10_rate_constant_per_s": {"rev-vdW-DF2": [0.9, 3.1, 4.7], "r²SCAN+rVV10": [-2.2, 0.6, 2.5], "optB88-vdW": [3.0, 4.8, 6.1], "RPBE": [7.1, 8.2, 9.0], "range": [9.3, 7.6, 6.5], "range_without_RPBE": [5.2, 4.2, 3.6]}}}, "in_rev-vdW-DF2": {"apart": {"AlH(EtCp)*": "Al to 2 Al and 2 Ni; H to 1 Al", "AlH*": "Al to 2 Al and 2 Ni", "(EtCp)*": "C to 1 Al; C to 1 Ni (×2); C to 1 Al and 1 Ni (×2)"}, "along_the_path": {"before": {"eV_against_the_top_on_the_structures_mesh": -1.48, "parting_Al1–C14_Å": 2.38, "bonded": "Al to 2 Al and 2 Ni; H to 1 Al"}, "top": {"eV_against_the_top_on_the_structures_mesh": 0.0, "parting_Al1–C14_Å": 2.4, "bonded": "Al to 2 Al and 2 Ni; C to 1 Al"}, "after": {"eV_against_the_top_on_the_structures_mesh": -0.89, "parting_Al1–C14_Å": 3.94, "bonded": "Al to 2 Al and 2 Ni; C to 1 Al; C to 1 Ni"}}, "at_the_top": {"bonds_to_the_slab_Å": {"Al1–Ni(s)": [2.4, 2.54], "Al1–Al(s)": [2.9, 2.96], "C12–Al(s)": [2.15]}, "own_bonds_Å": {"C2–C6": 1.53, "C6–C9": 1.5, "C9–C10": 1.39, "C10–C12": 1.44, "Al1–C14": 2.4, "C12–C14": 1.49, "C9–C16": 1.42, "C14–C16": 1.4, "Al1–H18": 1.59}, "bader_charge_e": 0.21, "bader_charges_e": {"Al1": 1.66, "C2": 0.03, "C6": 0.06, "C9": -0.01, "C10": -0.05, "C12": -0.47, "C14": -0.33, "C16": -0.03}, "work_function_eV": {"clean": 4.89, "with_it": 4.41}, "d_band_centre_of_the_bonded_atoms_when_clean_eV": -1.53, "largest_move_of_a_slab_atom_Å": 0.23, "wavenumbers_cm-1": "131i 41 58 70 78 92 127 142 179 237 240 261 319 339 396 449 565 591 602 628 740 763 816 835 859 907 957 989 1025 1048 1067 1085 1184 1214 1248 1269 1299 1345 1367 1378 1427 1446 1457 1518 1834 2829 2917 2935 2944 2961 3004 3016 3095 3110", "structure_Å": "Al1 0.00 0.00 1.94; C2 0.73 -6.29 5.05; H3 0.84 -6.73 4.05; H4 1.16 -6.99 5.78; H5 -0.34 -6.20 5.27; C6 1.44 -4.93 5.12; H7 2.53 -5.08 4.99; H8 1.32 -4.51 6.13; C9 0.96 -3.94 4.10; C10 -0.14 -4.06 3.26; H11 -0.91 -4.83 3.31; C12 -0.19 -2.95 2.33; H13 -1.19 -2.54 2.15; C14 0.93 -2.06 2.75; H15 1.62 -1.51 2.08; C16 1.61 -2.71 3.79; H17 2.58 -2.40 4.18; H18 -0.33 0.74 3.31; Al(s) -1.70 1.42 -0.03; Al(s) 1.76 -0.98 -0.16; Ni(s) -0.79 -0.86 -0.16; Ni(s) 0.83 1.31 -0.08; Al(s) 0.04 -3.34 0.23"}}, "run_times": ["a search for a fragment's poses with the learned potential PET-MAD (82 atoms): 917 s on 16 vCPUs (AMD EPYC).", "a search for a step's saddles with the learned potential PET-MAD (82 atoms): 1,593 s on 16 vCPUs (AMD EPYC).", "rev-vdW-DF2 search for a saddle and its ends in our DFT code, with the learned potential PET-MAD choosing the steps, 2 runs (82 atoms): 755 to 1,043 s each on 16 vCPUs (AMD EPYC).", "rev-vdW-DF2 relaxation of a slab in our DFT code (64 atoms): 23 s on 16 vCPUs (AMD EPYC).", "rev-vdW-DF2 single point on a slab in our DFT code, with a search for lower electronic states, 3 runs (64 to 82 atoms): 12 to 184 s each on 16 vCPUs (AMD EPYC).", "r²SCAN+rVV10 single point on a slab in our DFT code, with a search for lower electronic states, 2 runs (64 to 82 atoms): 68 to 95 s each on 16 vCPUs (AMD EPYC).", "optB88-vdW single point on a slab in our DFT code, with a search for lower electronic states, 2 runs (64 to 82 atoms): 25 to 32 s each on 16 vCPUs (AMD EPYC).", "RPBE single point on a slab in our DFT code, with a search for lower electronic states, 2 runs (64 to 82 atoms): 17 to 39 s each on 16 vCPUs (AMD EPYC).", "searches for saddles and their ends with a learned potential, and not DFT (82 atoms): 34 s on one shared H100.", "rev-vdW-DF2 force constants of an adsorbate by finite differences in our DFT code, 3 runs (82 atoms): 365 to 432 s each on 16 vCPUs (AMD EPYC)."]}